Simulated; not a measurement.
{"formula": "Cs2CoO3", "space_group": "Cmce", "property": "electronic permittivity and Born charges", "method": {"name": "HSE06 perturbation theory, with the ions held, on the structure from r²SCAN+U (U = 2.3 eV on Co), in its magnetic order", "program": "dft", "known_error": "In our tests of HSE06 on 15 magnetic insulators, beside four in which it gave no value or didn't finish, the electronic permittivity was typically 6% from the measured one, and no crystal's mean error was much over 10%, except in two compounds of Eu, whose values were 20 and 51% too high."}, "notes": ["The indices and the reflectance, at normal incidence, hold well below the gap and above the vibrations, and the polarisability is by Clausius and Mossotti's relation. A single permittivity is a mean over directions, and the single index and the reflectance follow from the mean electronic permittivity. The principal indices are listed lowest first, and the birefringence is their spread.", "Tensors have x along a and y in the plane of a and b, and a Born tensor is that of the atom at its site's listed position, with a row for each direction of the field. An element's sites are numbered in the structure's order.", "The structure's stability wasn't tested in HSE06.", "The remaining notes are on the crystal's structure and ground state.", "In our tests on oxides, the gap in r²SCAN with a U missed measured ones by 0.5 eV on average, and was about as often too wide as too narrow.", "r²SCAN+U can choose the wrong magnetic order, or give one to a crystal that really has none."], "values": {"electronic_permittivity": 3.66, "refractive_index": 1.91, "principal_refractive_indices": [1.838, 1.899, 1.995], "birefringence": 0.157, "reflectance_below_the_gap": 0.098, "electronic_polarisability_Å3_per_formula_unit": 14.6, "electronic_permittivity_tensor": [[3.98, 0, 0], [0, 3.38, 0], [0, 0, 3.61]], "born_charges_e": [{"site": "Cs1", "mean": 1.38, "tensor": [[1.41, 0, 0], [0, 1.49, 0.26], [0, -0.03, 1.23]]}, {"site": "Cs2", "mean": 1.39, "tensor": [[1.35, 0, 0], [0, 1.17, -0.14], [0, -0.13, 1.65]]}, {"site": "Co", "mean": 2.81, "tensor": [[3.98, 0, 0], [0, 1.9, 0.19], [0, -0.18, 2.55]]}, {"site": "O1", "mean": -2.16, "tensor": [[-3.99, 0, 1.88], [0, -0.72, 0], [1.2, 0, -1.77]]}, {"site": "O2", "mean": -1.63, "tensor": [[-1.36, 0, 0], [0, -2.13, 0.34], [0, 0.66, -1.41]]}, {"site": "O3", "mean": -1.78, "tensor": [[-1.39, 0, 0], [0, -1.71, 0.65], [0, 0.78, -2.24]]}]}, "structure": {"cell": {"a": 5.995, "b": 12.58, "c": 13.794}, "sites": [["Cs", "8f", 0, 0.0562, 0.1395], ["Cs", "8f", 0, 0.1377, 0.574], ["Co", "8f", 0, 0.2396, 0.3239], ["O", "8e", 0.25, 0.2659, 0.25], ["O", "8f", 0, 0.1044, 0.3563], ["O", "8f", 0, 0.1767, 0.9252]], "relaxed_in": "r²SCAN+U (U = 2.3 eV on Co)", "starting_structure": "a calculated one from the Materials Project"}, "ground_state": {"method": "r²SCAN+U", "program": "dft", "energy_above_hull_meV_per_atom": 0, "magnetic_order": "antiferromagnetic"}, "run_times": {"this_property": ["HSE06 single point (48 atoms, 4 k-points, spin-polarised): 52 s on 16 vCPUs (AMD EPYC).", "HSE06 DFPT permittivity and Born charges with their ground state (48 atoms, 4 k-points, further k-points of its own for the field's response, spin-polarised): 16 min on 32 vCPUs (Intel Xeon).", "Together these used 8.5 vCPU-hours."]}}